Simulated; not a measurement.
{"formula": "Ba3Fe2WO9", "space_group": "P-3m1", "property": "refractive index and optical absorption", "method": {"name": "r²SCAN+U by independent particles, moved to HSE06's gap, without excitons, local fields, phonons or spin–orbit coupling", "program": "dft", "known_error": "We have no test on magnets, and in our tests on 54 other crystals with direct gaps over 1.2 eV, it missed the refractive index measured below the gap by 3% on average."}, "notes": ["In a magnet one shift for all transitions is crude, and those within an ion's own shell, which colour many such crystals, are missing. If p, d or f levels of W form a band edge, spin–orbit coupling mixes them, which can brighten a weak or forbidden transition, though not one that parity forbids, and can shrink the spread between polarisations.", "Spin–orbit coupling, which is left out, narrows the band gap by an estimated 0.05 eV, and may move the onsets by as much.", "The onsets share the error of HSE06's gap. In our tests on 44 magnetic insulators of 3d metals, HSE06 missed the measured gap, mostly an edge of absorption, by 0.7 eV on average, and was usually too wide.", "The remaining notes are on the crystal's structure and ground state.", "In our tests on oxides, the gap in r²SCAN with a U missed measured ones by 0.5 eV on average, and was about as often too wide as too narrow.", "r²SCAN+U can choose the wrong magnetic order, or give one to a crystal that really has none."], "values": {"refractive_index_at_long_wavelengths": 2.21, "electronic_permittivity": 4.87, "refractive_index_at_589_nm": 2.29, "refractive_index_at_589_nm_by_polarisation": {"across c": 2.3, "along c": 2.27}, "birefringence_at_long_wavelengths": 0.024, "birefringence_at_589_nm": 0.031, "abbe_number": 19, "onset_of_direct_absorption_at_1_per_μm_eV": 3.83, "onset_above_band_gap_eV": 0.13, "onset_of_direct_absorption_at_10_per_μm_eV": 3.99, "direct_absorption_at_589_nm_per_μm": 0, "efficiency_of_an_ideal_solar_cell_0.5_μm_thick_by_direct_absorption_percent": 0.2}, "structure": {"cell": {"a": 5.712, "c": 7.024}, "sites": [["Ba", "1a", 0, 0, 0], ["Ba", "2d", "1/3", "2/3", 0.3281], ["Fe", "2d", "1/3", "2/3", 0.8524], ["W", "1b", 0, 0, 0.5], ["O", "3e", 0.5, 0, 0], ["O", "6i", 0.1598, 0.8402, 0.6579]], "relaxed_in": "r²SCAN+U (U = 2.5 eV on Fe and 3 eV on W)", "starting_structure": "a calculated one from the Alexandria database"}, "ground_state": {"method": "r²SCAN+U", "program": "dft", "energy_above_hull_meV_per_atom": 0, "magnetic_order": "antiferromagnetic"}, "notes_on_the_results": {"notes": ["Every transition is moved up by 0.93 eV, which makes the least direct gap 3.79 eV, as in HSE06. The band gap in HSE06 is 3.70 eV, and without phonons nothing is absorbed between the two.", "The transition across r²SCAN+U's least direct gap, at A, is weak: its Kane energy 2|p|²/m is 0.24 eV, as a mean over polarisations (0.36 across c and 0.00 along c). That is summed over the 2 transitions within about 0.03 eV of the lowest. The first transition at that point whose mean Kane energy is 1 eV or more lies 1.20 eV higher.", "Some polarisation reaches 1 per μm at 3.81 eV, and at 3.92 eV all of them do, a spread of 0.11 eV. By axis, it is first reached at 3.81 eV across c and 3.92 eV along c.", "Up to 11 eV, the mean ε₂, smoothed by 0.1 eV, has peaks of 9.4 at 5.1 eV and 5.2 at 9.7 eV."]}, "run_times": {"this_property": ["HSE06 single point with band energies (15 atoms, 36 k-points, bands at 4 k-points, spin-polarised): 43 s on 16 vCPUs (Intel Xeon).", "r²SCAN+U single point with independent-particle optics (15 atoms, 243 k-points, 139 bands, k·p interpolation between the k-points, spin-polarised): 56 s on 16 vCPUs (AMD EPYC).", "r²SCAN+U single point with independent-particle optics (15 atoms, 243 k-points, 1 k-point for the optics, 54 empty bands, spin-polarised): 31 s on 16 vCPUs (AMD EPYC).", "Together these used 35 vCPU-minutes."]}}